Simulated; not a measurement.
{"formula": "AlAs", "space_group": "P6_3/mmc", "property": "surface energy and work function", "of": {"face": "(1 0 -1 1)", "termination": "half a plane of Al, with As at 0.24 Å beneath it as cut"}, "method": {"name": "r²SCAN on a slab", "program": "dft", "known_error": "In our r²SCAN tests, work functions were 0.2 eV too low on average and up to 0.7 (37 faces of 16 crystals), and five elements' mean surface energies within 21% of measurement; compounds' are untested."}, "notes": ["The surface stress is rough: in our test on one face of a metal, it went from 0.8 to 1.9 N/m with the mesh and the thickness.", "The cut leaves half of one plane on each side, and a face that ends in a whole plane can have very different values.", "The cut breaks 27.6 Al–As (2.63 Å) and 3.9 Al–Al (2.95 Å) bonds per nm², for the two new faces together.", "The slab is bare and stoichiometric. A learned potential (PET-OMat) chose its cut and starting positions, from which r²SCAN relaxed it, with its middle held. A reconstruction may have been missed, and no other thickness was tried.", "The remaining notes are on the crystal's structure and ground state.", "A real form can lie above another if it is made at high pressure or temperature. DFT can also misrank two forms, as r²SCAN puts rutile above anatase, and hcp Co above bcc."], "caution": "Some of these results are doubtful; see the notes after them.", "values": {"surface_energy_J_per_m2": 0.45, "work_function_eV": 5.04, "tensile_surface_stress_averaged_over_directions_N_per_m": -0.8, "outer_atoms_move_out_from_slab_middle_A": {"Al": -0.96}}, "structure": {"cell": {"a": 3.761, "c": 5.902}, "sites": [["Al", "2a", 0, 0, 0], ["As", "2c", "1/3", "2/3", 0.25]], "relaxed_in": "r²SCAN", "starting_structure": "a calculated one from the Materials Project", "slab": {"atoms": 48, "thickness_A": 17.1, "surface_cell": {"a": 7.0, "b": 7.52, "gamma": 105.6}}}, "ground_state": {"method": "r²SCAN", "program": "dft", "energy_above_hull_meV_per_atom": 318, "magnetic_order": "none"}, "notes_on_the_results": {"notes": ["Relaxing forms new Al–As bonds of 2.40 Å in place of severed ones.", "It moves Al atoms by up to 2.6 Å, so the values are of a face that has rearranged, and may no longer end as it was cut.", "The remaining notes are on the crystal's structure and ground state.", "The crystal lies 318 meV per atom above another structure of this formula, a measured one (COD 1540257) in space group F-43m."]}, "run_times": {"this_property": ["The learned potential PET-OMat, first guess at the structure, which DFT may not use (4 atoms): 11 s on 4 vCPUs (AMD EPYC).", "The learned potential PET-OMat, screening and relaxations of candidate slabs, 3 runs (at most 112 atoms): from 48 s (1 face) to 5.3 min (13 faces) on 16 vCPUs (AMD EPYC), summing to 7.0 min.", "r²SCAN relaxation in a fixed cell (48 atoms, 30 k-points, cell with vacuum, 6 steps): 1.8 min on 16 vCPUs (Intel Xeon).", "r²SCAN relaxation in a fixed cell (40 atoms, 35 k-points, cell with vacuum, 7 steps): 5 s on one H100 GPU.", "r²SCAN single point (48 atoms, 64 k-points, cell with vacuum): 5 s on one H100 GPU.", "r²SCAN single point, 2 runs (8 atoms): 48 s (1,600 k-points) and 54 s (1,472 k-points) on 4 vCPUs (Intel Xeon Platinum 8488C).", "r²SCAN single point (40 atoms, 80 k-points, cell with vacuum): 2.0 min on 16 vCPUs (Intel Xeon).", "r²SCAN relaxation in a fixed cell, 2 runs (cell with vacuum, 7 steps): 37 s (20 atoms, 70 k-points) and 50 s (24 atoms, 60 k-points) on 16 vCPUs (AMD EPYC).", "r²SCAN single point, 3 runs: from 12 s (8 atoms, 1,485 k-points) to 32 s (24 atoms, 135 k-points, cell with vacuum) on 16 vCPUs (AMD EPYC), summing to 73 s.", "r²SCAN single point (4 atoms, 3,000 k-points): 24 s on 4 vCPUs (AMD EPYC).", "Together these used 3.7 vCPU-hours and 10 s of an H100.", "These runs were for 4 cuts of its faces together."]}}